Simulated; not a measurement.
{"material": "P6₃/mmc V₂AlC(0001) on R-3m Sb(0001)", "family": "joints between two conductors", "design": {"substrate": "Sb", "film": "V2AlC", "fit": 1}, "method": "One abrupt interface between two stoichiometric slabs in vacuum, at 0 K, with the film strained to the substrate. Indices are on the axes of each space group's standard setting. Each crystal was relaxed beforehand in r²SCAN+rVV10 in VASP. The learned potential PET-MAD ranked its faces and endings, and with D3 chose the arrangement, and but for magnetic metals and some other magnets set the film's thinning and inner displacements and each slab's far face, which DFT holds as they are. r²SCAN+rVV10 in our DFT code (PAW, 480 eV, dipole correction) relaxed up to 6 Å on each side of the interface, and the same atoms of each slab alone, for up to three pairs of endings. The values are those of the pair with the highest work of separation less the cost of its two cuts, which is the potential's less what the bare slabs gain in DFT.", "check_against_measurements": {"summary": "The works were compared with published values for 30 pairs. The 6 pairs of solid elements, whose values rest on estimated surface energies, were 0.27 J/m² off (root mean square), but the 24 of a metal on a carbide, nitride or boride, mostly measured as liquid drops and then raised by 28% (the median by which the solid metals' calculated surface energies exceed their liquids' measured surface tensions), were 1.3 J/m² too high on average, and their differences hardly beat predicting none (1.15 against 1.26 J/m²). The work functions of 41 faces, nearly all of elements, were 0.31 eV off, and 0.11 eV too low on average. Works between other compounds, and the distance, are unchecked. About a fifth of the library was added after this comparison: most of its magnets, ordered alloys and semimetals, every crystal of over 24 atoms, and those with Pr, Nd or a noble gas.", "properties": {"work of separation": {"bar": "missed, with an error in a change of 1.18 J/m², against a bar of 0.45 and 1.44 for predicting no change", "least_change_taken_as_resolved": "1.45 J/m²"}, "contact potential": {"bar": "missed, with an error in a change of 0.41 eV, against a bar of 0.30 and 0.82 for predicting no change", "least_change_taken_as_resolved": "0.45 eV"}}}, "warnings": ["Nothing tests how far the two crystals would react in time, or whether this interface could be grown. Other faces, endings or oxygen contents can give very different values."], "caution": "Some of these results are doubtful; see the notes after them.", "substrate": {"formula": "Sb", "space_group": "R-3m", "lattice_lengths_A": [4.33, 4.33, 11.337], "face": "(0001)", "cells_in_the_ending": 1, "outer_planes_before_relaxing": "Sb, Sb at 1.5 Å", "bare_work_function_eV": 4.26}, "film": {"formula": "V2AlC", "space_group": "P6_3/mmc", "lattice_lengths_A": [2.88, 2.88, 13.097], "face": "(0001)", "cells_in_the_ending": 1, "outer_planes_before_relaxing": "V, C at 1.1 Å, V at 2.3 Å", "on_the_relaxed_bare_face": "each element's outermost atom lies at a depth of 0.0 Å for V, 1.0 Å for C and 4.4 Å for Al", "note": "The lattice lengths are the unstrained crystal's, and the bare levels the strained film's.", "bare_work_function_eV": 4.9}, "fit": "9 cells of V₂AlC(0001) on 4 of Sb(0001), with [2-1-10] along [1-210], in 64.9 Å² and 104 atoms; the film is strained by +0.2% and +0.2% in the plane and −0.1% along its normal", "values": {"work_of_separation_J_per_m2": 2.05, "shortest_distance_across_A": 2.54, "contact_potential_eV": 0.64}, "standard_errors": {}, "definitions": {"work_of_separation_J_per_m2": "The energy to part the interface into two relaxed slabs, with the film still strained.", "shortest_distance_across_A": "The shortest distance between an atom of the substrate and one of the film.", "contact_potential_eV": "The film's work function less the substrate's, on the bare faces that join."}, "search": ["the learned potential PET-MAD, with D3's dispersion, relaxed 32 placings of 2 pairs of endings, and has a work of separation of 2.57 J/m² for this one", "Sb ends, before relaxing and in one cell of its face, in Sb, Sb at 1.5 Å", "V₂AlC ends, before relaxing and in one cell of its face, in V, C at 1.1 Å, V at 2.3 Å"], "other_endings": ["in the same DFT with V₂AlC ending in Al, V at 2.1 Å, which ranks 1.06 J/m² behind: contact potential −0.01 eV and work of separation 0.95 J/m², with a bare work function of 4.25 eV for V₂AlC and Al–Sb nearest across (its joined cell's furthest atom, of Sb, moved 0.31 Å)"], "bonding": "shortest distance across 2.54 Å (V–Sb, the film's atom first); contacts within 1.17 times their covalent radii and 0.7 Å of both atoms' shortest: V–Sb 15.4 per nm² at 2.54–3.13 Å", "structure": {"cell_A": [[8.659, 0.0, 0.0], [-4.33, 7.499, 0.0], [0.0, 0.0, 40.32]], "symbols": "Sb Sb Sb Sb Sb Sb Sb Sb Sb Sb Sb Sb Sb Sb Sb Sb Sb Sb Sb Sb Sb Sb Sb Sb Sb Sb Sb Sb Sb Sb Sb Sb Al V C V Al V C V Al V C V Al V C V Al V C V Al V C V Al V C V Al V C V Al V C V Al V C V Al V C V Al V C V Al V C V Al V C V Al V C V Al V C V Al V C V Al V C V", "substrate_atoms": 32, "positions_from_the_learned_potential_A": [[0.0, 0.01, 7.13], [2.17, 1.25, 8.63], [0.0, 2.5, 10.95], [2.16, 3.75, 12.44], [2.16, 1.25, 14.7], [-0.03, 2.48, 16.28], [4.34, 7.48, 18.26], [2.05, 1.31, 19.9], [-2.16, 3.75, 7.13], [0.0, 5.0, 8.63], [-2.16, 6.25, 10.95], [-0.0, 7.5, 12.44], [0.0, 5.0, 14.7], [-2.12, 6.27, 16.24], [-2.16, 3.77, 18.26], [-0.01, 4.91, 19.9], [4.33, 0.01, 7.13], [6.5, 1.25, 8.63], [4.33, 2.5, 10.95], [6.49, 3.75, 12.44], [6.49, 1.25, 14.7], [4.32, 2.46, 16.24], [4.34, 0.02, 18.27], [6.66, 1.35, 19.89], [2.17, 3.75, 7.13], [4.33, 5.0, 8.63], [2.17, 6.25, 10.95], [4.33, 7.5, 12.44], [4.33, 5.0, 14.7], [2.12, 6.26, 16.24], [2.13, 3.74, 18.25], [4.23, 4.94, 19.94], [5.89, 4.31, 33.19], [4.44, 3.47, 30.99], [4.44, 5.14, 29.87], [5.89, 4.31, 28.74], [4.44, 3.47, 26.59], [5.9, 4.3, 24.44], [4.45, 5.14, 23.34], [4.46, 3.48, 22.23], [0.12, 4.31, 33.19], [-1.33, 3.47, 30.99], [-1.33, 5.14, 29.87], [0.11, 4.31, 28.74], [-1.33, 3.47, 26.59], [0.12, 4.28, 24.41], [-1.33, 5.13, 23.31], [-1.35, 3.48, 22.15], [3.0, 4.31, 33.19], [1.56, 3.47, 30.99], [1.56, 5.14, 29.87], [3.0, 4.31, 28.74], [1.56, 3.47, 26.59], [2.98, 4.3, 24.43], [1.56, 5.13, 23.29], [1.56, 3.48, 22.12], [7.33, 1.81, 33.19], [5.89, 0.97, 30.99], [5.89, 2.64, 29.87], [7.33, 1.81, 28.74], [5.89, 0.97, 26.59], [7.37, 1.83, 24.43], [5.9, 2.64, 23.33], [5.87, 0.96, 22.3], [1.56, 1.81, 33.19], [0.11, 0.97, 30.99], [0.11, 2.64, 29.87], [1.56, 1.81, 28.74], [0.11, 0.97, 26.59], [1.53, 1.83, 24.42], [0.12, 2.64, 23.21], [0.11, 0.95, 22.16], [4.45, 1.81, 33.19], [3.0, 0.97, 30.99], [3.0, 2.64, 29.87], [4.44, 1.81, 28.74], [3.0, 0.97, 26.59], [4.44, 1.83, 24.46], [2.99, 2.65, 23.29], [3.02, 0.95, 22.28], [4.45, 6.81, 33.19], [3.0, 5.97, 30.99], [7.33, 0.14, 29.87], [4.44, 6.81, 28.74], [3.0, 5.97, 26.59], [4.45, 6.82, 24.44], [7.34, 0.15, 23.33], [3.02, 5.98, 22.22], [-1.33, 6.81, 33.19], [-2.77, 5.97, 30.99], [1.56, 0.14, 29.87], [-1.33, 6.81, 28.74], [-2.77, 5.97, 26.59], [-1.35, 6.79, 24.46], [1.55, 0.14, 23.32], [-2.78, 5.97, 22.2], [1.56, 6.81, 33.19], [0.11, 5.97, 30.99], [4.44, 0.14, 29.87], [1.56, 6.81, 28.74], [0.11, 5.97, 26.59], [1.57, 6.79, 24.46], [4.44, 0.14, 23.4], [0.11, 5.99, 22.27]], "relaxed_positions_A": [[0.0, 0.01, 7.13], [2.17, 1.25, 8.63], [0.0, 2.5, 10.95], [2.16, 3.75, 12.44], [2.16, 1.25, 14.7], [-0.08, 2.51, 16.34], [4.38, 7.53, 18.39], [2.1, 1.34, 19.95], [-2.16, 3.75, 7.13], [0.0, 5.0, 8.63], [-2.16, 6.25, 10.95], [0.0, 7.5, 12.44], [0.0, 5.0, 14.7], [-2.17, 6.28, 16.22], [-2.13, 3.75, 18.39], [0.01, 4.95, 19.94], [4.33, 0.01, 7.13], [6.5, 1.25, 8.63], [4.33, 2.5, 10.95], [6.49, 3.75, 12.44], [6.49, 1.25, 14.7], [4.29, 2.47, 16.25], [4.35, -0.0, 18.25], [6.51, 1.27, 19.89], [2.17, 3.75, 7.13], [4.33, 5.0, 8.63], [2.17, 6.25, 10.95], [4.33, 7.5, 12.44], [4.33, 5.0, 14.7], [2.1, 6.28, 16.25], [2.13, 3.73, 18.29], [4.14, 4.98, 20.03], [5.91, 4.31, 33.23], [4.46, 3.47, 31.03], [4.46, 5.14, 29.91], [5.91, 4.31, 28.78], [4.46, 3.47, 26.63], [5.9, 4.31, 24.48], [4.46, 5.14, 23.34], [4.49, 3.45, 22.28], [0.14, 4.31, 33.23], [-1.31, 3.47, 31.03], [-1.31, 5.14, 29.91], [0.13, 4.31, 28.78], [-1.31, 3.47, 26.63], [0.13, 4.29, 24.47], [-1.32, 5.12, 23.34], [-1.31, 3.47, 22.22], [3.02, 4.31, 33.23], [1.58, 3.47, 31.03], [1.58, 5.14, 29.91], [3.02, 4.31, 28.78], [1.58, 3.47, 26.63], [3.01, 4.3, 24.47], [1.57, 5.12, 23.34], [1.58, 3.47, 22.18], [7.35, 1.81, 33.23], [5.91, 0.97, 31.03], [5.91, 2.64, 29.91], [7.35, 1.81, 28.78], [5.91, 0.97, 26.63], [7.37, 1.82, 24.48], [5.92, 2.65, 23.37], [5.92, 0.97, 22.34], [1.58, 1.81, 33.23], [0.13, 0.97, 31.03], [0.13, 2.64, 29.91], [1.58, 1.81, 28.78], [0.13, 0.97, 26.63], [1.56, 1.82, 24.46], [0.14, 2.64, 23.28], [0.13, 0.96, 22.21], [4.47, 1.81, 33.23], [3.02, 0.97, 31.03], [3.02, 2.64, 29.91], [4.46, 1.81, 28.78], [3.02, 0.97, 26.63], [4.45, 1.82, 24.49], [3.01, 2.65, 23.33], [3.03, 0.97, 22.32], [4.47, 6.81, 33.23], [3.02, 5.97, 31.03], [7.35, 0.14, 29.91], [4.46, 6.8, 28.78], [3.02, 5.97, 26.63], [4.46, 6.81, 24.47], [7.36, 0.15, 23.37], [3.0, 5.99, 22.28], [-1.31, 6.81, 33.23], [-2.75, 5.97, 31.03], [1.58, 0.14, 29.91], [-1.31, 6.8, 28.78], [-2.75, 5.97, 26.63], [-1.33, 6.8, 24.49], [1.56, 0.14, 23.34], [-2.75, 5.97, 22.26], [1.58, 6.81, 33.23], [0.13, 5.97, 31.03], [4.46, 0.14, 29.91], [1.58, 6.8, 28.78], [0.13, 5.97, 26.63], [1.58, 6.79, 24.49], [4.46, 0.14, 23.38], [0.13, 5.97, 22.31]], "largest_force_eV_per_A": 0.036}, "notes_on_the_results": {"warnings": ["Sb has few states at its Fermi level, which its faces, strain or doping can therefore move, and it's calculated without spin–orbit coupling."]}, "run_times": ["structure search with the learned potential PET-MAD and D3 (104 atoms): 86 s on 16 vCPUs (Intel Xeon).", "r²SCAN+rVV10 relaxation of a slab in our DFT code, 5 runs (32 to 104 atoms): 20 to 172 s each on 16 vCPUs (AMD EPYC, Intel Xeon).", "r²SCAN+rVV10 single point of a slab in our DFT code, 2 runs (104 atoms): 373 to 385 s each on 60 vCPUs (Intel Xeon).", "r²SCAN+rVV10 single point of a slab in our DFT code, 3 runs (32 to 72 atoms): 68 to 149 s each on 16 vCPUs (AMD EPYC)."]}